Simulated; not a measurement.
{"formula": "AgHgI2", "space_group": "P-1", "property": "effective masses", "method": {"name": "r²SCAN+rVV10 without spin–orbit coupling or phonons, as the bare bands' conductivity masses, averaged over each edge's carriers at 300 K", "program": "The DFT code and BoltzTraP2 26.3.1", "known_error": "In our tests against HSE06 with spin–orbit coupling, r²SCAN's mean masses were 8% off for the electrons of 12 semiconductors and 13% off for the holes of nine, which were mostly too light."}, "notes": ["A carrier's mass is the harmonic mean over directions.", "The distance to the next band is the least at one k-point, among the states within 0.1 eV of the edge.", "Spin–orbit coupling on its heavy atoms can change the masses markedly.", "Coordinates of k are in the reciprocal axes of the conventional cell.", "The remaining notes are on the crystal's structure and ground state.", "r²SCAN+rVV10 puts Cu's and Ag's filled d levels too high, so such a compound's gap is typically 1 to 2 eV too narrow, and can close."], "structure": {"cell": {"a": 4.517, "b": 7.688, "c": 8.478, "alpha": 89.62, "beta": 74.83, "gamma": 72.55}, "sites": [["Ag", "2i", 0.1788, 0.1244, 0.0196], ["Hg", "2i", 0.3711, 0.8756, 0.5587], ["I", "2i", 0.0586, 0.6341, 0.6867], ["I", "2i", 0.2799, 0.7745, 0.1649]], "relaxed_in": "r²SCAN+rVV10", "starting_structure": "a calculated one from the Alexandria database"}, "values": {"electron_mass_mₑ": 0.81, "electron_masses_by_direction_mₑ": {"at 20° from [110]": 0.34, "at 27° from [1−11]": 2.1, "at 12° from [1−1−1]": 3.8}, "electron_mass_within_layers_mₑ": 0.9, "electron_density_of_states_mass_mₑ": 1.5, "effective_density_of_conduction_states_at_300_K_per_cm3": 4.4e+19, "conduction_bottom_at": "zone-boundary point k = (0.5, 0.5, 0.5)", "distance_to_the_next_conduction_band_eV": 1.44, "hole_mass_mₑ": 1.1, "hole_masses_by_direction_mₑ": {"at 20° from a": 0.73, "at 4° from [11−1]": 0.99, "at 9° from [1−1−1]": 2.9}, "hole_mass_within_layers_mₑ": 0.96, "hole_density_of_states_mass_mₑ": 2.0, "effective_density_of_valence_states_at_300_K_per_cm3": 7e+19, "valence_top_at": "near k = (0.15, −0.02, 0.02)", "distance_to_the_next_valence_band_eV": 0.14}, "ground_state": {"method": "r²SCAN+rVV10", "program": "dft", "energy_above_hull_meV_per_atom": 6, "magnetic_order": "none"}, "run_times": {"this_property": ["r²SCAN+rVV10 single point with band energies, 5 runs (8 atoms, 40 k-points): from 7 s (bands at 109 k-points) to 18 s (bands at 320 k-points) on 16 vCPUs, summing to 53 s.", "r²SCAN+rVV10 single point with band energies (8 atoms, 40 k-points, bands at 1 k-point): 16 s on 4 vCPUs (Intel Xeon).", "BoltzTraP2, band interpolation and Boltzmann transport (8 atoms, 4 bands, 608 irreducible k-points): 9 s on 4 vCPUs (AMD EPYC).", "Together these used 16 vCPU-minutes."]}}